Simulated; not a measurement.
{"formula": "Tl2SrPu3O12", "space_group": "P-1", "property": "electric field gradients and quadrupole couplings", "method": {"name": "r²SCAN+U (U = 1 eV on Pu)", "program": "dft", "known_error": "In our tests on 74 crystals, none a known magnet or with a U, 83 quadrupole couplings lay typically 10% from the measured ones, but small ones can be far off, and in four salts with nearly degenerate d orbitals Fe's Mössbauer splittings were mostly 1.6 to 3 times too large."}, "notes": ["The gradients are for atoms at rest. Vzz is the tensor's principal value of largest size. A coupling is the size of eQVzz/h, for the isotope's tabulated quadrupole moment Q (Stone, IAEA, INDC(NDS)-0833, 2021). A site's number counts its element's sites in the structure's order.", "Spin–orbit coupling is left out, which can move the gradients at and beside Tl and Pu. In our tests it moved some heavy elements' by next to nothing, and Bi's in Bi₂Se₃ by over half.", "We haven't compared a gradient at Tl with measurement, so the known error doesn't cover it.", "The gradients are those of the magnetic state, whose order, uneven filling of the orbitals or slight distortion can give a site a gradient or an asymmetry that the structure's symmetry forbids. Where it makes a site's atoms differ, the largest is given. An NQR line leaves out the hyperfine field of that order, which would split it.", "The remaining notes are on the crystal's structure and ground state.", "With spin–orbit coupling a gap in r²SCAN+U is usually too narrow, so it needn't be nearer the real one than the gap without.", "r²SCAN+U can choose the wrong magnetic order, or give one to a crystal that really has none.", "With a U, an order of the f orbitals can distort a crystal far more than it really does."], "caution": "Some of these results are doubtful; see the notes after them.", "structure": {"cell": {"a": 7.076, "b": 7.082, "c": 7.244, "alpha": 68.2, "beta": 68.08, "gamma": 69.31}, "sites": [["Tl", "2i", 0.4022, 0.4064, 0.3693], ["Sr", "1a", 0, 0, 0], ["Pu", "1b", 0, 0, 0.5], ["Pu", "1c", 0, 0.5, 0], ["Pu", "1d", 0.5, 0, 0], ["O", "2i", 0.107, 0.7394, 0.747], ["O", "2i", 0.1303, 0.146, 0.5487], ["O", "2i", 0.1385, 0.5555, 0.1353], ["O", "2i", 0.2575, 0.2667, 0.8971], ["O", "2i", 0.2676, 0.8916, 0.2391], ["O", "2i", 0.45, 0.871, 0.8525]], "relaxed_in": "r²SCAN+U (U = 1 eV on Pu)", "starting_structure": "a calculated one from the Alexandria database"}, "values": {"sites": {"Tl": {"Vzz_1e21_V_per_m2": -7.79, "asymmetry": 0.7}, "Sr": {"Vzz_1e21_V_per_m2": -2.95, "asymmetry": 0.84, "isotope": "87Sr", "quadrupole_coupling_size_MHz": 21.8, "highest_NQR_line_MHz": 3.41}, "Pu1": {"Vzz_1e21_V_per_m2": null}, "Pu2": {"Vzz_1e21_V_per_m2": null}, "Pu3": {"Vzz_1e21_V_per_m2": null}, "O1": {"Vzz_1e21_V_per_m2": 4.19, "asymmetry": 0.9, "Vzz_axis": "towards a neighbouring Pu", "isotope": "17O", "quadrupole_coupling_size_MHz": 2.59, "highest_NQR_line_MHz": 0.696}, "O2": {"Vzz_1e21_V_per_m2": 4.75, "asymmetry": 0.17, "Vzz_axis": "towards a neighbouring Pu", "isotope": "17O", "quadrupole_coupling_size_MHz": 2.94, "highest_NQR_line_MHz": 0.877}, "O3": {"Vzz_1e21_V_per_m2": 6.02, "asymmetry": 0.12, "Vzz_axis": "towards a neighbouring Pu", "isotope": "17O", "quadrupole_coupling_size_MHz": 3.73, "highest_NQR_line_MHz": 1.11}, "O4": {"Vzz_1e21_V_per_m2": 4.92, "asymmetry": 0.54, "Vzz_axis": "at 15° to its shortest bond (to Pu)", "isotope": "17O", "quadrupole_coupling_size_MHz": 3.04, "highest_NQR_line_MHz": 0.868}, "O5": {"Vzz_1e21_V_per_m2": 5.33, "asymmetry": 0.81, "Vzz_axis": "towards a neighbouring Pu", "isotope": "17O", "quadrupole_coupling_size_MHz": 3.3, "highest_NQR_line_MHz": 0.901}, "O6": {"Vzz_1e21_V_per_m2": 6.0, "asymmetry": 0.27, "Vzz_axis": "towards a neighbouring Pu", "isotope": "17O", "quadrupole_coupling_size_MHz": 3.72, "highest_NQR_line_MHz": 1.1}}}, "ground_state": {"method": "r²SCAN+U", "program": "dft", "energy_above_hull_meV_per_atom": 171, "magnetic_order": "ferrimagnetic", "kind_of_order_is_decided_in_this_method": false}, "notes_on_the_results": {"notes": ["In 10²¹ V/m², Vzz comes out as +117 (asymmetry 0.40) at Pu1, +105 (asymmetry 0.25) at Pu2 and +101 (asymmetry 0.32) at Pu3. That isn't given as a value, since the f shell may be partly filled, and this calculation can't be relied on for which of its orbitals are filled.", "By Löwdin's projections, O3's p orbital along the axis of Vzz holds 1.41 electrons, and the two across it 1.57 each on average; O5's p orbital along the axis of Vzz holds 1.46 electrons, and the two across it 1.62 each on average; O6's p orbital along the axis of Vzz holds 1.41 electrons, and the two across it 1.56 each on average. These counts move charge from anions to cations, so they compare only between sites with like neighbours, and to about 0.03 electron. In our tests an imbalance of under 0.2 electron followed the gradient poorly.", "Where the asymmetry is near 1, Vzz's sign and axis say little.", "The remaining notes are on the crystal's structure and ground state.", "The crystal's relaxation began in space group R-3m with 18 atoms in the primitive cell, and didn't keep that symmetry.", "The ground state's moments on plutonium are the spins alone, without the orbital moments that spin–orbit coupling brings. The real moments on plutonium, and their order, may be quite different, or they may vanish.", "The magnetic order is undecided, since the lowest states are too close to rank with confidence.", "The electrons with a U may settle in several states, and this is the lowest that a search found in this cell."]}, "run_times": {"this_property": ["r²SCAN+U single point with electric field gradients (18 atoms, 144 k-points, spin-polarised): 92 s on 16 vCPUs (Intel Xeon).", "r²SCAN+U single point (18 atoms, 144 k-points, spin-polarised): 82 s on 16 vCPUs (Intel Xeon).", "Together these used 46 vCPU-minutes."]}}